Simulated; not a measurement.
{"formula": "Mg3HgBr8", "space_group": "R-3m", "property": "band gap", "method": {"name": "HSE06, without phonons or spin–orbit coupling, but for the values that name the coupling", "program": "dft", "known_error": "In our tests on 150 semiconductors to which it gave 1 to 4 eV, HSE06 missed the measured gap by 0.3 eV on average, and was up to about 1 eV too narrow in ionic ones."}, "notes": ["The change that spin–orbit coupling makes to the gap is from HSE06 made self-consistent with it.", "Coordinates of k are in the reciprocal axes of the conventional cell."], "structure": {"cell": {"a": 7.774, "c": 18.873}, "sites": [["Mg", "9d", 0.5, 0, 0.5], ["Hg", "3b", 0, 0, 0.5], ["Br", "6c", 0, 0, 0.2459], ["Br", "18h", 0.1597, 0.8403, 0.0854]], "relaxed_in": "r²SCAN+rVV10", "starting_structure": "a calculated one from the Alexandria database"}, "values": {"band_gap_eV": 2.84, "gap_type": "indirect, but nearly direct", "valence_top_at": "zone-boundary point k = (0, 0.5, 1)", "conduction_bottom_at": "Γ", "least_direct_gap_eV": 2.87, "least_direct_gap_at": "Γ", "band_gap_with_spin_orbit_eV": 2.82, "gap_type_with_spin_orbit": "direct, or nearly so", "least_direct_gap_with_spin_orbit_eV": 2.82}, "ground_state": {"method": "r²SCAN+rVV10", "program": "dft", "energy_above_hull_meV_per_atom": 16, "band_gap_eV": 2.14, "band_gap_with_spin_orbit_eV": 2.12, "magnetic_order": "none"}, "notes_on_the_results": {"notes": ["The remaining notes are on the crystal's structure and ground state.", "The crystal's relaxation began in space group C2/m with 12 atoms in the primitive cell, and ended within 0.03 Å of the higher symmetry of space group R-3m."]}, "run_times": {"this_property": ["HSE06 single point with band energies (12 atoms, 3×3×3 k-mesh, bands at 6 k-points): 26 s on 16 vCPUs (Intel Xeon).", "HSE06 single point (12 atoms, 16 k-points): 7 s on 16 vCPUs (Intel Xeon).", "HSE06+SOC single point (12 atoms, 16 k-points): 59 s on 16 vCPUs (Intel Xeon).", "Together these used 25 vCPU-minutes."]}}